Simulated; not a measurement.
{"formula": "LaYMn2Si2C", "space_group": "Cm", "property": "orbital make-up of the electronic states", "method": {"name": "r²SCAN, with Löwdin's projections of the states", "program": "our DFT code", "known_error": "In our tests on 61 crystals, our DFT code and VASP agreed within 0.05 eV on a centre and 1 point on a share nine times in ten, but another choice of orbitals often changes a share by 10 to 60% of itself, and typically moves a centre by 0.1 eV, or by 0.3 for an early metal's d and 0.7 for a metal's p."}, "notes": ["Our DFT code projects the states on free atoms' orbitals, made orthogonal by Löwdin's method, and our own script averages over energy, so counts and shares are approximate.", "A shell's centre is the mean energy of the middle 80% of its filled states, over all its element's atoms, and its marks are the means around their 10% and 90% points. Its count includes its share of the bonds, so a formally empty shell has one too.", "Energies are from the Fermi level, and states are counted down to −12 eV, or −17 for La 5d, Y 4d, Si 3p and C 2p. A shell may have gaps between its marks, so its centre is a mean and needn't be a level. Weight in a distant band can pull a mark far out, and the centre too.", "Densities of states are of both spins, and are converged to about 5%, except beside narrow peaks and in dips. Those at the Fermi level are averaged over about 0.1 eV, so beside a steep edge they take in its tail.", "The rest of the states lies in shells that aren't named, such as most elements' outer s, or in no orbital, as between the atoms. Most metals' empty p shells aren't projected on, so their neighbours' counts and shares take in part of that weight.", "The d shells of La and Y are wide enough to take in part of the neighbours' states, so their weight in the filled states and at the Fermi level can be too high.", "The f shell of La is empty in the free atom, so its count is mixed in from other states, and its weight in the filled states and at the Fermi level depends much on the projection.", "The remaining notes are on the crystal's structure and ground state.", "r²SCAN can give a metal moments that are too large, or that the real one lacks, and can choose the wrong order."], "values": {"filled_shells": {"La 5d": {"electrons_per_atom": 2.3, "centre_eV": null, "lower_mark_eV": null, "upper_mark_eV": -0.7}, "La 4f": {"electrons_per_atom": 0.2, "centre_eV": -1.93, "lower_mark_eV": -5.5, "upper_mark_eV": -0.4}, "Y 4d": {"electrons_per_atom": 2.0, "centre_eV": null, "lower_mark_eV": null, "upper_mark_eV": -0.6}, "Mn 3d": {"electrons_per_atom": 5.6, "centre_eV": -2.74, "lower_mark_eV": -4.3, "upper_mark_eV": -0.8}, "Si 3p": {"electrons_per_atom": 3.2, "centre_eV": -2.86, "lower_mark_eV": -5.8, "upper_mark_eV": -1.0}, "C 2p": {"electrons_per_atom": 3.4, "centre_eV": -2.93, "lower_mark_eV": -4.5, "upper_mark_eV": -1.1}}, "states_at_the_fermi_level_per_eV_per_atom": 0.21, "mean_states_per_eV_per_atom_in_ranges_from_the_fermi_level": {"−1.5 to 0 eV": 0.58, "−0.3 to 0 eV": 0.34, "0 to 0.3 eV": 0.3, "0 to 1.5 eV": 0.57}, "shares_at_the_fermi_level_percent": {"Mn 3d": 43, "Si 3p": 20, "La 5d": 13, "Y 4d": 12, "C 2p": 4, "La 4f": 2, "the rest": 6}, "states_at_the_fermi_level_per_eV_per_atom_of_its_element": {"La 5d": 0.19, "La 4f": 0.036, "Y 4d": 0.18, "Mn 3d": 0.32, "Si 3p": 0.15, "C 2p": 0.063}}, "structure": {"cell": {"a": 11.115, "b": 4.036, "c": 7.163, "beta": 129.49}, "sites": [["La", "2a", 0, 0, 0], ["Y", "2a", 0.1315, 0, 0.5821], ["Mn", "2a", 0.3676, 0, 0.2101], ["Mn", "2a", 0.7712, 0, 0.381], ["Si", "2a", 0.4243, 0, 0.6033], ["Si", "2a", 0.7092, 0, -0.0236], ["C", "2a", 0.5742, 0, 0.3118]], "relaxed_in": "r²SCAN", "starting_structure": "a calculated one from the Open Quantum Materials Database"}, "ground_state": {"method": "r²SCAN", "program": "our DFT code", "energy_above_hull_meV_per_atom": 25, "magnetic_order": "ferrimagnetic"}, "notes_on_the_results": {"notes": ["Part of La 5d lies far down, among the s bands, which pull its lower mark down to −8.4 eV, and can pull its centre too, which comes out at −2.82 eV, so neither is given as a value.", "Part of Y 4d lies far down, among the s bands, which pull its lower mark down to −8.7 eV, and can pull its centre too, which comes out at −2.78 eV, so neither is given as a value.", "Within 1.5 eV of the Fermi level the density of states, per eV and atom and averaged over about 0.1 eV, is highest (0.99) at −1.45 eV. Within 1.5 eV of the Fermi level it is lowest (0.20) at +0.05 eV.", "The remaining notes are on the crystal's structure and ground state.", "Its opposed Mn moments are equal, as in an antiferromagnet, and it counts as ferrimagnetic only because no symmetry relates their sites."]}, "run_times": {"this_property": ["Our DFT code, r²SCAN single point with density of states (7 atoms, 10×10×10 k-mesh, 19×19×19 k-mesh for the density of states, spin-polarised): 3.5 min on 16 vCPUs (AMD EPYC)."]}}